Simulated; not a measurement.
{"step": "SiH3Cl* → SiH3* + Cl*", "face": "CoSi₂(110)", "about": "Part of a network of reactions for the thermal atomic layer deposition of CoSi2 on itself. The slab was cut from the crystal at rev-vdW-DF2's lattice (a = 5.349 Å), and is 7.6 Å thick, with its lowest 60% of atoms held and Co and Si outermost. In rev-vdW-DF2 its surface energy is 16% above that of the lowest face that was tried, (111), at chemical potentials midway between those of the film's equilibria with its two neighbouring solids. In rev-vdW-DF2's tests of this slab with Cl, CO and an adatom, a finer k-mesh than the energies' moved an energy of adsorption by up to 0.03 eV (1.8%), a wider cell (where the site was the same) by 0.02 eV (1.3%), and more held layers by 0.03 eV (1.8%), where the percentages are of those energies' mean size.", "method": "Plane-wave PAW DFT in our DFT code. rev-vdW-DF2 made the structures and vibrations, from starts that learned potentials proposed, and r²SCAN+rVV10, optB88-vdW and RPBE are single points on those structures. optB88-vdW is close kin to rev-vdW-DF2, so their agreement shows little, and RPBE has no dispersion, so it binds large fragments too weakly. A star marks what is adsorbed. Each fragment is alone in its cell on a clean face, where a film that grows is crowded and rough. Energies are electronic, with no zero-point energy unless they say so. The slab is Co30Si60, with its lowest 54 atoms held, in a cell of 1.21 nm² by 25 Å, with a dipole correction. Its k-mesh is 2×2 shifted for structures and 3×3 shifted for energies, which are extrapolated from a Gaussian smearing of 0.2 eV. Each energy had a search for lower electronic states. rev-vdW-DF2's also tested for a magnet, and the other methods have spin only where it found one. Wavenumbers are with the slab held still, so by the reduced mass the stretch of a bond to one of its atoms is too low, by up to about half where that atom is much the lighter. Reactants and products are each at their lowest found, and apart, from runs that aren't among those timed here. For a metal complex that any cycle doses, a whole silane, H2, O2, O3 and N2O, that is only among the forms in which it lands from the gas. Free molecules and solids were relaxed in rev-vdW-DF2 too, in cells and meshes of their own, and each method has one cutoff for them and the slab. Atoms count as bonded within 1.22 times the sum of their covalent radii plus 0.1 Å, and hollows of different stacking aren't told apart.", "search": "The learned potential PET-MAD began 18 scans and 40 guesses with the bonds half made, and refined the lowest, which it also tried at 24 other places. Another learned potential climbed from 32 copies of the lowest tops. DFT tried 3 of the lowest paths, and a lower one may exist. Moves between sites and conformers are taken to be faster than the step. One calculator jumped between all these structures, which is the likely cause of any warning on its trajectory's energy.", "known_errors": ["Against 15 barriers of small molecules on Ru, Rh, Ir and NiAl, derived from measurements (three are those of functionals that match molecular beams, one of them RPBE), the mean absolute error was 0.41 eV (46% of the mean size) in rev-vdW-DF2, 0.50 (55%) in r²SCAN+rVV10, 0.35 (39%) in optB88-vdW and 0.16 (18%) in RPBE. On average rev-vdW-DF2 put the 7 from the gas 0.56 eV (77%) too low, the 5 splittings on the surface 0.29 eV (31%) too low and the 3 recombinations 0.28 eV (22%) too high. In rev-vdW-DF2, 29 differences between them of over 0.2 eV (0.87 on average) were 58% off, and 86% had the right sign. So rev-vdW-DF2 missed our pass mark (0.2 eV and 25%, with differences under 50% off and 85% right in sign). RPBE met it. Trends between faces are barely tested. No measured case had a halogen, a precursor or a large ligand, or was on Mo or a silicide.", "A random 162 steps were searched again on PET-MAD alone, about three times as hard and from another seed. In rev-vdW-DF2 its top was over 0.1 eV lower (about 14% of a typical barrier) in 24, and that much higher in 11. Only 10 of the lower ones were converged saddles that lead to the products, and those were at most 0.5 eV lower.", "As a test of the program alone, VASP made r²SCAN+rVV10 single points on the same structures for 1099 steps of smaller fragments without spin. Its barriers differed from our DFT code's by a mean 0.004 eV (0.6% of their mean size), and by at most 0.03."], "outcome": "The top is a saddle that was converged on DFT's forces, with a negative curvature along its mode. DFT relaxations from its two sides gave the structures before and after it. Those could stop at 0.05 eV/Å, so either may be a shelf and no true minimum.", "top_above_the_reactants_eV": {"rev-vdW-DF2": 0.48, "r²SCAN+rVV10": 0.43, "optB88-vdW": 0.56, "RPBE": 0.65, "range": "0.22 eV, 42% of their mean size (0.13 eV without RPBE)"}, "top_above_the_free_molecule_eV": {"rev-vdW-DF2": 0.04, "r²SCAN+rVV10": -0.08, "optB88-vdW": 0.07, "RPBE": 0.81, "range": "0.89 eV, 356% of their mean size (0.15 eV without RPBE)", "signs": "differ"}, "reaction_energy_eV": {"rev-vdW-DF2": -0.94, "r²SCAN+rVV10": -1.18, "optB88-vdW": -0.81, "RPBE": -0.76, "range": "0.42 eV, 46% of their mean size (0.37 eV without RPBE)", "signs": "agree"}, "rates": {"about": "By transition-state theory, at kT/h over the highest in free energy of the top and the two sides, with no tunnelling, diffusion or count of equivalent paths. Where two fragments meet, a constant is per site, and is to be multiplied by both coverages. The adsorbate's atoms vibrate harmonically on a rigid slab, with imaginary modes and those under 50 cm⁻¹ raised to that, which understates the entropy of what is loosely bound.", "°C": [200, 300, 400], "forward": {"rev-vdW-DF2_zero_point_change_to_the_top_eV": -0.04, "rev-vdW-DF2_prefactor_over_the_top_at_300_°C_per_s": "3.2e+12", "log10_rate_constant_per_s": {"rev-vdW-DF2": [7.8, 8.7, 9.3], "r²SCAN+rVV10": [8.3, 9.1, 9.6], "optB88-vdW": [7.0, 8.0, 8.7], "RPBE": [6.0, 7.2, 8.0], "range": [2.3, 1.9, 1.6], "range_without_RPBE": [1.3, 1.1, 0.9]}}, "backward": {"rev-vdW-DF2_zero_point_change_to_the_top_eV": -0.02, "rev-vdW-DF2_prefactor_over_the_top_at_300_°C_per_s": "9.6e+13", "log10_rate_constant_per_s": {"rev-vdW-DF2": [-0.9, 1.7, 3.6], "r²SCAN+rVV10": [-3.1, 0.0, 2.1], "optB88-vdW": [-0.5, 2.1, 3.9], "RPBE": [-0.9, 1.8, 3.6], "range": [2.6, 2.1, 1.8], "range_without_RPBE": [2.6, 2.1, 1.8]}}, "from_the_gas": {"about": "Of an ideal gas that is trapped at every collision, and then either leaves or takes this step, on 15 sites a nm².", "collisions_per_site_and_s_at_10_Pa": [9900.0, 9000.0, 8300.0], "log10_chance_per_collision": {"rev-vdW-DF2": [-3.5, -3.2, -3.0], "r²SCAN+rVV10": [-2.2, -2.2, -2.2], "optB88-vdW": [-3.8, -3.5, -3.3], "RPBE": [-11.6, -10.0, -8.8], "range": [9.4, 7.8, 6.6], "range_without_RPBE": [1.6, 1.3, 1.1]}}}, "in_rev-vdW-DF2": {"apart": {"SiH3Cl*": "Cl to 1 Co", "Cl*": "Cl to 1 Co and 1 Si", "SiH3*": "Si to 1 Co and 1 Si; H to 1 Co"}, "along_the_path": {"before": {"eV_against_the_top_on_the_structures_mesh": -0.47, "parting_Si1–Cl5_Å": 2.11, "bonded": "Cl to 1 Co"}, "top": {"eV_against_the_top_on_the_structures_mesh": 0.0, "parting_Si1–Cl5_Å": 2.19, "bonded": "Cl to 1 Co"}, "after": {"eV_against_the_top_on_the_structures_mesh": -0.8, "parting_Si1–Cl5_Å": 3.21, "bonded": "Si to 1 Co and 1 Si; Cl to 1 Co and 1 Si"}}, "at_the_top": {"bonds_to_the_slab_Å": {"Cl5–Co(s)": [2.39]}, "own_bonds_Å": {"Si1–H2": 1.52, "Si1–H3": 1.49, "Si1–H4": 1.49, "Si1–Cl5": 2.19}, "bader_charge_e": -0.12, "bader_charges_e": {"Si1": 2.48, "H2": -0.65, "H3": -0.63, "H4": -0.63, "Cl5": -0.69}, "work_function_eV": {"clean": 5.09, "with_it": 4.92}, "d_band_centre_of_the_bonded_atoms_when_clean_eV": -1.17, "largest_move_of_a_slab_atom_Å": 0.18, "wavenumbers_cm-1": "144i 43i 52 64 81 177 368 562 602 824 900 923 1893 2137 2157", "structure_Å": "Si1 0.00 0.00 2.40; H2 1.02 0.31 1.32; H3 0.62 -1.09 3.21; H4 -0.15 1.28 3.16; Cl5 -2.07 -0.67 2.54; Co(s) -1.77 -0.56 0.17"}}, "notes": ["SiH3Cl* is taken as it lands from the gas, with no full bond from its Si to the slab. A form with one may be much lower, and may be the one in which it lands on another face.", "In RPBE the reactant lies above the free molecule at this structure, so that method's rates here mean little."], "doubts": ["Some of these results are doubtful; see the notes after them."], "notes_on_the_results": {"doubts": ["On PET-MAD the molecule broke as it landed in 21 of 40 tries, so it probably also has a faster way to split than this one."]}, "run_times": ["a search for a fragment's poses with the learned potential PET-MAD (95 atoms): 355 s on 16 vCPUs (AMD EPYC).", "a search for a step's saddles with the learned potential PET-MAD (95 atoms): 2,159 s on 16 vCPUs (AMD EPYC).", "rev-vdW-DF2 search for a saddle and its ends in our DFT code, with the learned potential PET-MAD choosing the steps, 2 runs (95 atoms): 358 to 839 s each on 16 vCPUs (AMD EPYC).", "rev-vdW-DF2 relaxation of a slab in our DFT code (90 atoms): 25 s on 16 vCPUs (AMD EPYC).", "rev-vdW-DF2 single point on a slab in our DFT code, with a search for lower electronic states, 3 runs (90 to 95 atoms): 59 to 470 s each on 16 vCPUs (AMD EPYC, Intel Xeon).", "r²SCAN+rVV10 single point on a slab in our DFT code, with a search for lower electronic states, 2 runs (90 to 95 atoms): 132 to 268 s each on 16 vCPUs (AMD EPYC).", "optB88-vdW single point on a slab in our DFT code, with a search for lower electronic states, 2 runs (90 to 95 atoms): 154 to 162 s each on 16 vCPUs (Intel Xeon).", "RPBE single point on a slab in our DFT code, with a search for lower electronic states, 2 runs (90 to 95 atoms): 38 to 77 s each on 16 vCPUs (AMD EPYC, Intel Xeon).", "searches for saddles and their ends with a learned potential, and not DFT (95 atoms): 10 s on one shared H100.", "rev-vdW-DF2 force constants of an adsorbate by finite differences in our DFT code (95 atoms): 507 s on 16 vCPUs (AMD EPYC)."]}